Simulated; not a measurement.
{"formula": "Ta4Al5", "space_group": "I4/mmm", "property": "electric field gradients and quadrupole couplings", "method": {"name": "r²SCAN", "program": "dft", "known_error": "In our tests on 74 crystals, 83 quadrupole couplings of various elements lay typically 10% from the measured ones, and within 25% four times in five, though small ones can be far off."}, "notes": ["The gradients are for atoms at rest. Vzz is the tensor's principal value of largest size. A coupling is the size of eQVzz/h, for the isotope's tabulated quadrupole moment Q (Stone, IAEA, INDC(NDS)-0833, 2021). A site's number counts its element's sites in the structure's order.", "Spin–orbit coupling is left out, which can move the gradients at and beside Ta. In our tests it moved some heavy elements' by next to nothing, and Bi's in Bi₂Se₃ by over half."], "caution": "Some of these results are doubtful; see the notes after them.", "values": {"sites": {"Ta": {"Vzz_1e21_V_per_m2": -5.42, "asymmetry": 0.84, "isotope": "181Ta", "quadrupole_coupling_size_MHz": 415, "highest_NQR_line_MHz": 82.3}, "Al1": {"Vzz_1e21_V_per_m2": 2.74, "asymmetry": 0.0, "Vzz_axis": "along c", "isotope": "27Al", "quadrupole_coupling_size_MHz": 9.7, "highest_NQR_line_MHz": 2.91}, "Al2": {"Vzz_1e21_V_per_m2": 2.27, "asymmetry": 0.63, "Vzz_axis": "at right angles to c", "isotope": "27Al", "quadrupole_coupling_size_MHz": 8.06, "highest_NQR_line_MHz": 2.27}}}, "structure": {"cell": {"a": 8.819, "c": 3.778}, "sites": [["Ta", "8i", 0.3196, 0, 0], ["Al", "2a", 0, 0, 0], ["Al", "8h", 0.3295, 0.3295, 0]], "relaxed_in": "r²SCAN", "starting_structure": "a calculated one from the Alexandria database"}, "ground_state": {"method": "r²SCAN", "program": "dft", "energy_above_hull_meV_per_atom": 56, "magnetic_order": "none"}, "notes_on_the_results": {"notes": ["By Löwdin's projections, Al1's p orbital along the axis of Vzz holds 0.62 electrons, and the two across it 0.80 each on average; Al2's p orbital along the axis of Vzz holds 0.69 electrons, and the two across it 0.81 each on average. These counts move charge from anions to cations, so they compare only between sites with like neighbours, and to about 0.03 electron. In our tests an imbalance of under 0.2 electron followed the gradient poorly.", "At Ta, a coarser mesh of k-points may change the gradient by up to a quarter, or by 0.04 × 10²¹ V/m² where it is small.", "Where the asymmetry is near 1, Vzz's sign and axis say little."]}, "run_times": {"this_property": ["r²SCAN single point with electric field gradients (9 atoms, 3,000 k-points): 7 s on 16 vCPUs (AMD EPYC).", "r²SCAN single point with electric field gradients (9 atoms, 1,296 k-points): 13 s on 4 vCPUs (AMD EPYC).", "r²SCAN single point (9 atoms, 648 k-points): 13 s on 4 vCPUs (AMD EPYC).", "Together these used 3.6 vCPU-minutes."]}}